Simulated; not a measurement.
{"formula": "Ag2BiO3", "space_group": "Pnn2", "property": "spontaneous polarisation and its reversal", "method": {"name": "r²SCAN, with a search for a non-polar structure from which the Berry phase could be followed, at 0 K", "program": "The DFT code, with our own scripts for that search", "known_error": "In our tests on eight crystals a second program repeated the reference's energy within about 4 meV per atom, but those references all had sound paths to their crystals, and lay less than 200 meV per atom above them."}, "notes": ["The reference was relaxed with its symmetry held, and is given with its own axes, origin and order of sites.", "The search went on to far references, which take a large shear, or a shift of over 1.2 Å for some atom or 0.56 Å as a root mean square.", "Of six far references that were found, DFT was given only the two that a learned potential, PET-OMat, chose after relaxing each itself. No value here is the potential's.", "References were sought only in the crystal's primitive cell. An antipolar order that needs a larger cell wasn't tried, and could lie far lower, even below the crystal.", "The values leave out spin–orbit coupling.", "The remaining notes are on the crystal's structure and ground state.", "r²SCAN puts Cu's and Ag's filled d levels too high, so such a compound's gap is typically 0.8 to 1.5 eV too narrow, and can close."], "values": {"spontaneous_polarisation_μC_per_cm2": null, "switching_barrier_upper_bound_meV_per_atom": null, "polar_well_depth_upper_bound_meV_per_atom": 12.7, "ideal_switching_field_upper_bound_MV_per_cm": null, "reference_energy_above_the_crystal_meV_per_atom": 12.7, "reference_structure": {"space_group": "Pnna", "cell": {"a": 6.046, "b": 6.25, "c": 9.695}, "sites": [["Ag", "4a", 0, 0, 0], ["Ag", "4d", 0.2195, 0.25, 0.25], ["Bi", "4c", 0.25, 0, 0.604], ["O", "4d", 0.8501, 0.25, 0.25], ["O", "8e", 0.0663, 0.6818, 0.062]]}}, "structure": {"cell": {"a": 6.041, "b": 6.302, "c": 9.594}, "sites": [["Ag", "4c", 0.0278, 0.2466, 0], ["Ag", "4c", 0.2467, 0.4989, 0.257], ["Bi", "2a", 0, 0, 0.3555], ["Bi", "2b", 0, 0.5, 0.646], ["O", "4c", 0.1086, 0.7862, 0.5076], ["O", "4c", 0.1738, 0.8156, 0.1969], ["O", "4c", 0.197, 0.6786, 0.8187]], "relaxed_in": "r²SCAN", "starting_structure": "a measured one from the Crystallography Open Database"}, "ground_state": {"method": "r²SCAN", "program": "dft", "energy_above_hull_meV_per_atom": 0, "magnetic_order": "none"}, "notes_on_the_results": {"notes": ["No polarisation or barrier is given. The reference is a non-polar structure halfway to the reversed crystal, but it has no gap, or one under 0.15 eV, in r²SCAN (whose gaps are usually too narrow). Each atom is taken straight to a nearby place of its kind in the reversed copy, so routes on which a group turns far, and most on which layers slide, aren't tried.", "A far one, in space group P-4n2, lies 51.8 meV per atom above the crystal. It gives no polarisation, since on the way to it the gap closes, or falls under 0.15 eV, in r²SCAN (whose gaps are usually too narrow).", "A far one, in space group P2/c, lies 157 meV per atom above the crystal. It gives no polarisation, since it has no gap, or one under 0.15 eV, in r²SCAN (whose gaps are usually too narrow).", "The remaining notes are on the crystal's structure and ground state.", "The crystal's relaxation began in space group Pc with 24 atoms in the primitive cell, and ended within 0.03 Å of the higher symmetry of space group Pnn2."]}, "run_times": {"this_property": ["r²SCAN relaxation, 5 runs (24 atoms): from 10 s (24 k-points, 6 steps) to 25 s (96 k-points, 4 steps) on 16 vCPUs (AMD EPYC), summing to 89 s.", "r²SCAN single point, 2 runs (24 atoms): 34 s (100 k-points) and 38 s (96 k-points) on 4 vCPUs (Intel Xeon).", "r²SCAN single point, 2 runs (24 atoms, 240 k-points): 15 to 39 s each on 16 vCPUs (AMD EPYC).", "The learned potential PET-OMat, screening of polarisation-switching paths (24 atoms, 6 paths): 50 s on 4 vCPUs (AMD EPYC).", "r²SCAN single point with band energies, 2 runs (24 atoms, 36 k-points): 12 s (bands at 43 k-points) and 13 s (bands at 25 k-points) on 16 vCPUs (AMD EPYC).", "r²SCAN single point with Berry-phase polarisation, 7 runs (24 atoms, 75 k-points): 30 to 45 s each on 4 vCPUs, summing to 4.8 min.", "r²SCAN single point with Berry-phase polarisation, stopped by an error, 2 runs (24 atoms, 75 k-points): 65 s to 1.8 min each on 16 vCPUs (AMD EPYC).", "Together these used 2.0 vCPU-hours."]}}